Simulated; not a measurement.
{"formula": "Cs2SnP2Se6", "space_group": "P2_1/c", "property": "band gap", "method": {"name": "HSE06, without phonons or spin–orbit coupling, but for the values that name the coupling", "program": "dft", "known_error": "In our tests on 150 semiconductors to which it gave 1 to 4 eV, HSE06 missed the measured gap by 0.3 eV on average, and was up to about 1 eV too narrow in ionic ones."}, "notes": ["The change that spin–orbit coupling makes to the gap is from HSE06 made self-consistent with it."], "structure": {"cell": {"a": 10.08, "b": 12.77, "c": 11.274, "beta": 94.26}, "sites": [["Cs", "4e", 0.1093, 0.1628, 0.1012], ["Cs", "4e", 0.3426, 0.6549, 0.8418], ["Sn", "4e", 0.2871, 0.0254, 0.7242], ["P", "4e", 0.0165, 0.0408, 0.4125], ["P", "4e", 0.4684, 0.5797, 0.4648], ["Se", "4e", -0.0038, 0.582, 0.7743], ["Se", "4e", 0.1532, 0.65, 0.1138], ["Se", "4e", 0.2073, 0.1163, 0.4279], ["Se", "4e", 0.2484, 0.564, 0.4421], ["Se", "4e", 0.4621, 0.1976, 0.91], ["Se", "4e", 0.4559, 0.0946, 0.2106]], "relaxed_in": "r²SCAN+rVV10", "starting_structure": "a measured one from the Crystallography Open Database"}, "values": {"band_gap_eV": 2.71, "gap_type": "direct", "valence_top_at": "Γ", "conduction_bottom_at": "Γ", "least_direct_gap_eV": 2.71, "band_gap_with_spin_orbit_eV": 2.7, "least_direct_gap_with_spin_orbit_eV": 2.7}, "measured": ["Measured: band gap 2.06 eV (monoclinic)."], "ground_state": {"method": "r²SCAN+rVV10", "program": "dft", "energy_above_hull_meV_per_atom": 0, "band_gap_eV": 2.21, "band_gap_with_spin_orbit_eV": 2.2, "magnetic_order": "none"}, "run_times": {"this_property": ["HSE06 single point with band energies (44 atoms, 4 k-points, bands at 7 k-points): 1.9 min on 32 vCPUs (AMD EPYC).", "HSE06 single point with band energies (44 atoms, 4 k-points, bands at 1 k-point): 67 s on 32 vCPUs (Intel Xeon).", "HSE06+SOC single point with band energies (44 atoms, 4 k-points, bands at 1 k-point): 8.3 min on 32 vCPUs (Intel Xeon).", "Together these used 6.0 vCPU-hours."]}}